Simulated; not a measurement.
{"material": "amorphous SiO₂/largely crystalline HfO₂ with an oxide layer of 75% Ta and 25% Gd", "family": "dipole layers between amorphous silica and largely crystalline hafnia", "design": {"dopant": "Gd", "codopant": "Ta", "share": 75}, "added_cations_1e14_per_cm2": {"Gd": 1.81, "Ta": 5.44}, "method": "Learned potentials made this structure. NEP89 quenched the two films, and PET-MAD relaxed them, and then, with every mass set to 25 u, melted the middle of the stack at 5000 K, held it at 3200 K for 4.5 ps, cooled it to 1400 K in 9 ps and then to 100 K, and relaxed it. r²SCAN in VASP at 420 eV (PAW, Γ point, dipole correction) then relaxed it for up to 12 steps, towards 0.12 eV/Å. Atoms tagged 0 stayed where the potentials put them, and those tagged 2 moved as one body. A threshold shift is the vacuum step of a blank, which is the same stack with a layer of HfO₂, less this stack's. The learned potential is poor for open 4f shells, so it melted Y in place of Gd, and only the DFT relaxation tells the two apart. There Gd is trivalent, with its 4f electrons held in the core, so their levels are left out of the gap. Our DFT code has no PAW file of Eu, Gd or Yb with 4f in the core, so VASP calculated these cells. The undoped ones are our DFT code's.", "check_against_measurements": "This method missed its check: for six elements, differences between mean shifts were 0.32 V off, where 0.25 was allowed and predicting no change gives 0.44. That supports a large change's direction, and not its size. The other quantities are unchecked. Measured with Gd alone, in other stacks: about −0.35 V from a cap of unknown dose, though +0.11 V without the gate's silicon overlayer (Caraveo-Frescas et al., Applied Physics Letters, 2012).", "limits": "There is no silicon channel, gate metal or fixed charge, and the layer was put at the interface by hand. The potentials have no explicit long-range electrostatics. PET-MAD's energies favour large dipoles more than r²SCAN's do, so it probably exaggerates differences between layers. The slab's free faces can set its gap. The melt's height is fixed by an assumed volume for each oxide, which the added thickness mostly repeats.", "note": "This is one small glass. Its step scatters from glass to glass by 0.6 to 1.2 V, depending on the layer, so only the mean of many is a prediction. A state's shares are of its weight inside VASP's PAW spheres, and another division would give other shares.", "zero_of_the_shifts": "The blank only adds HfO₂ to HfO₂, which should shift nothing, yet its vacuum step lies 0.26 ± 0.05 V from that of the stack with no layer, for an unknown cause. So the zero of these shifts is unsure by about that much, and those from the blank were mostly more negative than the measured ones. This layer's mean shift is negative from the blank and positive from the stack with no layer, so the calculation doesn't show which way it moves a threshold.", "threshold_shift_of_all_cells_V": {"mean": -0.2, "standard_error": 0.069, "cells": 125, "mean_from_the_stack_with_no_layer": 0.067}, "r2SCAN": {"vacuum_step_hafnia_less_silica_eV": -1.944, "slab_gap_eV": 3.541, "highest_filled_state_shares": {"Si": 0.01, "O": 0.92, "Hf": 0.0, "Ta": 0.0, "Gd": 0.06}, "lowest_empty_state_shares": {"Si": 0.02, "O": 0.13, "Hf": 0.04, "Ta": 0.81, "Gd": 0.01}, "threshold_shift_V": 0.031, "largest_force_left_eV_per_angstrom": 0.166, "dopants": {"Gd": {"effective_coordination_number": 4.52, "oxygen_bond_angstrom": 2.267, "share_of_its_oxygens_on_Si": 0.6, "share_of_its_oxygens_on_Hf": 0.0}, "Ta": {"effective_coordination_number": 4.99, "oxygen_bond_angstrom": 1.943, "share_of_its_oxygens_on_Si": 0.25, "share_of_its_oxygens_on_Hf": 0.42}}, "Si_O_Si_bridges": 42, "oxygens_on_one_Si": 12, "O_O_bonds": 0}, "structure_from_the_learned_potentials": {"cell_angstrom": [10.5, 10.5, 30.0], "elements": "Si Si O O O O Si Si O Si Si Si O O Si O O O O O Si Si Si O Si Si O O Si Si O Si O O O O O Si Si O O O O O O O O O O O Si O Si O O O Si O O O Si O O O O O O O O Si Si O O O O O O O O Hf Hf O Hf Hf O O Hf O O Hf Hf O O O Hf O O O O O O O Hf O O Hf Hf Hf Hf O O Hf Hf O O O Hf Hf O O O O O O Hf O O Hf Hf O O O O Hf O O Hf O O O Hf O Hf O Ta Gd O O O O O Ta Ta O Ta Gd Ta O Ta O O O O O O O O O O O", "tags": "01010001011101111101010101100000111011110001101110110101101000011001101012222211222222211221121212121111111222211221222111212212121221111122111111111111111111111111111111", "positions_angstrom": [[0.085, 1.847, 6.517], [1.141, 8.257, 9.564], [5.733, 1.923, 9.18], [1.523, 4.109, 11.76], [9.48, 2.924, 5.886], [9.494, 8.159, 6.457], [8.336, 3.964, 6.513], [1.105, 0.168, 11.422], [6.788, 7.422, 6.227], [1.555, 3.148, 10.487], [6.847, 2.25, 10.366], [1.888, 10.136, 14.166], [6.843, 3.628, 5.938], [3.333, 7.039, 11.893], [4.882, 7.265, 11.396], [2.347, 8.643, 13.832], [5.706, 7.968, 12.645], [8.406, 9.5, 13.57], [8.656, 5.58, 6.408], [4.867, 9.417, 14.572], [0.212, 9.227, 6.808], [6.648, 7.587, 17.043], [4.4, 2.756, 8.784], [1.5, 3.287, 15.415], [8.275, 7.118, 6.889], [8.779, 7.306, 9.984], [1.656, 9.301, 10.69], [4.267, 8.167, 5.446], [3.259, 9.254, 6.196], [3.869, 7.798, 8.564], [1.657, 8.867, 6.085], [5.261, 3.991, 6.199], [5.7, 5.909, 11.147], [10.013, 7.612, 12.643], [1.922, 0.454, 12.79], [4.216, 2.88, 5.574], [1.31, 1.518, 10.587], [4.17, 10.176, 15.82], [5.337, 7.92, 14.249], [3.145, 3.265, 9.828], [1.594, 2.156, 5.968], [10.28, 0.24, 6.321], [2.362, 7.375, 8.992], [4.75, 7.992, 9.939], [0.149, 7.296, 16.965], [8.092, 7.309, 8.509], [8.332, 1.761, 9.825], [0.417, 10.007, 14.814], [8.396, 5.942, 10.813], [3.715, 9.208, 7.766], [7.064, 5.064, 11.322], [8.333, 8.582, 10.879], [5.203, 6.975, 6.125], [6.336, 7.475, 15.438], [8.313, 3.641, 8.093], [5.227, 0.809, 16.204], [9.227, 8.931, 12.239], [0.012, 2.103, 8.118], [10.436, 7.203, 9.958], [4.516, 6.73, 7.564], [3.172, 1.799, 6.245], [5.078, 5.465, 5.499], [3.427, 1.845, 7.856], [10.084, 10.273, 11.825], [10.426, 3.604, 9.939], [3.462, 0.288, 5.688], [4.916, 3.97, 7.811], [2.82, 0.355, 15.254], [6.886, 3.875, 10.272], [9.313, 2.744, 8.987], [2.825, 7.17, 13.429], [0.502, 9.185, 8.426], [0.465, 9.287, 20.146], [4.346, 4.266, 22.742], [1.87, 2.51, 24.499], [4.679, 6.015, 24.553], [9.929, 2.508, 24.554], [1.87, 6.013, 24.5], [5.725, 7.239, 18.383], [9.602, 5.972, 18.462], [3.236, 9.512, 23.026], [7.119, 9.514, 24.498], [5.824, 7.761, 24.128], [0.572, 4.258, 24.129], [4.346, 0.763, 22.742], [1.818, 7.763, 22.541], [0.571, 7.759, 24.128], [8.137, 4.348, 18.721], [2.462, 5.562, 16.303], [0.575, 0.759, 24.129], [8.487, 9.511, 23.026], [10.216, 4.902, 16.786], [8.202, 5.95, 20.88], [9.599, 0.76, 22.741], [4.199, 2.524, 19.139], [7.069, 7.759, 22.541], [2.952, 9.564, 20.892], [1.87, 9.511, 24.499], [0.499, 6.363, 19.932], [7.12, 6.014, 24.501], [8.211, 2.549, 20.812], [5.732, 9.311, 20.384], [6.899, 4.279, 20.434], [7.704, 6.291, 17.135], [2.956, 2.531, 20.845], [1.75, 7.771, 20.483], [1.567, 4.257, 20.431], [3.235, 6.015, 23.027], [5.821, 0.762, 24.129], [4.678, 9.512, 24.553], [7.116, 2.511, 24.498], [4.136, 9.58, 19.049], [9.352, 9.683, 18.928], [9.929, 6.009, 24.551], [1.819, 4.262, 22.543], [2.962, 0.772, 18.992], [8.486, 2.509, 23.027], [8.486, 6.01, 23.026], [4.676, 2.515, 24.554], [8.25, 9.591, 20.801], [0.464, 2.47, 20.716], [5.203, 4.803, 16.315], [9.596, 4.258, 22.742], [8.022, 0.772, 18.86], [3.236, 2.514, 23.026], [7.068, 0.761, 22.542], [0.108, 0.812, 18.905], [5.821, 4.263, 24.13], [9.538, 2.531, 19.161], [7.066, 4.263, 22.543], [8.606, 7.775, 19.005], [1.819, 0.764, 22.541], [9.597, 7.761, 22.739], [7.047, 7.67, 20.399], [8.941, 10.222, 16.73], [2.927, 5.976, 20.953], [6.733, 0.713, 20.45], [3.711, 2.688, 17.147], [4.347, 7.764, 22.74], [9.929, 9.509, 24.553], [1.538, 0.738, 20.401], [0.104, 4.204, 19.065], [4.259, 5.958, 19.292], [5.69, 2.497, 20.604], [0.78, 6.072, 15.707], [6.513, 2.796, 13.778], [1.585, 6.232, 13.812], [6.808, 9.189, 17.318], [7.418, 4.528, 12.776], [6.766, 2.528, 17.436], [9.638, 2.425, 17.067], [3.415, 3.817, 15.772], [10.084, 3.303, 15.499], [5.541, 4.335, 18.843], [9.145, 0.148, 14.882], [10.42, 5.472, 12.282], [6.88, 4.391, 16.987], [3.913, 9.253, 17.095], [6.921, 0.68, 17.03], [7.424, 1.088, 15.182], [3.162, 7.7, 19.059], [4.396, 3.242, 14.333], [3.011, 4.332, 19.041], [5.47, 0.721, 18.764], [7.858, 3.86, 15.492], [4.117, 6.841, 14.35], [9.69, 1.884, 14.258], [6.529, 1.803, 11.861], [10.084, 4.992, 14.406], [5.677, 6.086, 20.702]]}, "structure_after_r2SCAN": {"cell_angstrom": [10.5, 10.5, 30.0], "elements": "Si Si O O O O Si Si O Si Si Si O O Si O O O O O Si Si Si O Si Si O O Si Si O Si O O O O O Si Si O O O O O O O O O O O Si O Si O O O Si O O O Si O O O O O O O O Si Si O O O O O O O O Hf Hf O Hf Hf O O Hf O O Hf Hf O O O Hf O O O O O O O Hf O O Hf Hf Hf Hf O O Hf Hf O O O Hf Hf O O O O O O Hf O O Hf Hf O O O O Hf O O Hf O O O Hf O Hf O Ta Gd O O O O O Ta Ta O Ta Gd Ta O Ta O O O O O O O O O O O", "tags": "01010001011101111101010101100000111011110001101110110101101000011001101012222211222222211221121212121111111222211221222111212212121221111122111111111111111111111111111111", "positions_angstrom": [[0.085, 1.847, 6.517], [1.138, 8.247, 9.552], [5.733, 1.923, 9.18], [1.573, 4.092, 11.752], [9.48, 2.924, 5.886], [9.494, 8.159, 6.457], [8.336, 3.964, 6.513], [1.125, 0.174, 11.372], [6.788, 7.422, 6.227], [1.58, 3.135, 10.474], [6.882, 2.181, 10.338], [2.025, 10.118, 14.043], [6.843, 3.628, 5.938], [3.39, 6.877, 11.855], [4.915, 7.174, 11.331], [2.55, 8.683, 13.586], [5.764, 7.835, 12.582], [8.493, 9.39, 13.565], [8.656, 5.58, 6.408], [5.041, 9.344, 14.51], [0.212, 9.227, 6.808], [6.77, 7.495, 16.938], [4.4, 2.756, 8.784], [1.568, 3.252, 15.377], [8.275, 7.118, 6.889], [8.791, 7.28, 9.97], [1.665, 9.289, 10.674], [4.267, 8.167, 5.446], [3.259, 9.254, 6.196], [3.869, 7.798, 8.564], [1.657, 8.867, 6.085], [5.261, 3.991, 6.199], [5.722, 5.831, 11.004], [10.136, 7.602, 12.553], [1.951, 0.512, 12.721], [4.216, 2.88, 5.574], [1.315, 1.512, 10.519], [4.31, 10.134, 15.716], [5.429, 7.826, 14.186], [3.155, 3.27, 9.818], [1.594, 2.156, 5.968], [10.28, 0.24, 6.321], [2.362, 7.375, 8.992], [4.756, 7.984, 9.929], [0.309, 7.202, 16.978], [8.092, 7.309, 8.509], [8.359, 1.698, 9.78], [0.583, 9.884, 14.735], [8.407, 5.922, 10.81], [3.715, 9.208, 7.766], [7.085, 5.02, 11.292], [8.368, 8.563, 10.868], [5.203, 6.975, 6.125], [6.446, 7.34, 15.342], [8.313, 3.641, 8.093], [5.368, 0.768, 16.093], [9.294, 8.9, 12.199], [0.012, 2.103, 8.118], [10.442, 7.169, 9.905], [4.516, 6.73, 7.564], [3.172, 1.799, 6.245], [5.078, 5.465, 5.499], [3.427, 1.845, 7.856], [10.108, 10.276, 11.808], [10.419, 3.603, 9.966], [3.462, 0.288, 5.688], [4.916, 3.97, 7.811], [2.978, 0.321, 15.122], [6.995, 3.798, 10.279], [9.313, 2.744, 8.987], [2.893, 7.142, 13.373], [0.502, 9.185, 8.426], [0.622, 9.18, 19.994], [4.47, 4.182, 22.601], [1.994, 2.427, 24.359], [4.803, 5.932, 24.413], [10.052, 2.425, 24.414], [1.994, 5.929, 24.36], [5.836, 7.146, 18.264], [9.699, 5.874, 18.432], [3.36, 9.429, 22.886], [7.243, 9.43, 24.358], [5.948, 7.678, 23.988], [0.696, 4.174, 23.988], [4.47, 0.68, 22.602], [1.942, 7.68, 22.4], [0.695, 7.675, 23.987], [8.252, 4.247, 18.638], [2.611, 5.477, 16.287], [0.698, 0.675, 23.989], [8.611, 9.428, 22.886], [10.265, 4.829, 16.744], [8.345, 5.863, 20.738], [9.722, 0.676, 22.601], [4.319, 2.434, 19.019], [7.193, 7.675, 22.4], [3.086, 9.472, 20.77], [1.994, 9.427, 24.359], [0.643, 6.255, 19.864], [7.244, 5.93, 24.36], [8.341, 2.46, 20.708], [5.868, 9.214, 20.251], [7.011, 4.188, 20.311], [7.827, 6.196, 17.051], [3.096, 2.445, 20.73], [1.89, 7.677, 20.356], [1.695, 4.176, 20.31], [3.359, 5.931, 22.886], [5.945, 0.678, 23.988], [4.802, 9.428, 24.413], [7.24, 2.427, 24.358], [4.261, 9.496, 18.935], [9.492, 9.586, 18.818], [10.053, 5.926, 24.411], [1.943, 4.178, 22.403], [3.091, 0.687, 18.888], [8.609, 2.425, 22.887], [8.61, 5.926, 22.886], [4.8, 2.432, 24.414], [8.38, 9.506, 20.696], [0.616, 2.383, 20.594], [5.34, 4.638, 16.163], [9.72, 4.174, 22.602], [8.15, 0.67, 18.769], [3.36, 2.43, 22.886], [7.192, 0.677, 22.402], [0.217, 0.721, 18.83], [5.945, 4.179, 23.989], [9.666, 2.439, 19.072], [7.19, 4.18, 22.403], [8.714, 7.699, 18.906], [1.943, 0.68, 22.401], [9.721, 7.677, 22.599], [7.166, 7.583, 20.281], [9.115, 10.081, 16.689], [3.073, 5.896, 20.829], [6.858, 0.618, 20.333], [3.817, 2.58, 17.056], [4.471, 7.68, 22.599], [10.052, 9.426, 24.413], [1.669, 0.649, 20.278], [0.208, 4.12, 18.989], [4.385, 5.872, 19.172], [5.829, 2.413, 20.461], [0.904, 5.97, 15.705], [6.515, 2.701, 13.739], [1.619, 6.288, 13.83], [6.917, 9.099, 17.199], [7.37, 4.513, 12.775], [6.889, 2.442, 17.377], [9.738, 2.325, 16.996], [3.477, 3.713, 15.685], [10.126, 3.225, 15.414], [5.659, 4.264, 18.72], [9.311, 0.031, 14.839], [10.415, 5.419, 12.221], [7.005, 4.3, 16.895], [4.009, 9.22, 16.991], [7.054, 0.594, 16.949], [7.597, 0.994, 15.137], [3.31, 7.616, 18.95], [4.374, 3.114, 14.205], [3.14, 4.246, 18.937], [5.584, 0.627, 18.666], [8.003, 3.737, 15.408], [4.159, 6.813, 14.338], [9.841, 1.774, 14.191], [6.573, 1.708, 11.828], [10.178, 4.921, 14.361], [5.816, 5.996, 20.572]]}, "run_times": ["melt and quench of 2 cells with the learned potential PET-MAD, 64 runs (170 atoms): 2,797 to 6,468 s each on 4 vCPUs (AMD EPYC, Intel Xeon).", "r²SCAN relaxation in VASP, 127 runs (170 atoms): 1,144 to 11,300 s each on 16 vCPUs (AMD EPYC, Intel Xeon).", "HSE06 single point in VASP, 4 runs (170 atoms): 1,618 to 2,633 s each on 16 vCPUs (AMD EPYC)."]}